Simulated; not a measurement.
{"formula": "Th3B2C3", "space_group": "P2/m", "property": "orbital make-up of the electronic states", "method": {"name": "r²SCAN, with Löwdin's projections of the states", "program": "our DFT code", "known_error": "In our tests on 61 crystals, our DFT code and VASP agreed within 0.05 eV on a centre and 1 point on a share nine times in ten, but another choice of orbitals often changes a share by 10 to 60% of itself, and typically moves a centre by 0.1 eV, or by 0.3 for an early metal's d and 0.7 for a metal's p."}, "notes": ["Our DFT code projects the states on free atoms' orbitals, made orthogonal by Löwdin's method, and our own script averages over energy, so counts and shares are approximate.", "A shell's centre is the mean energy of the middle 80% of its filled states, over all its element's atoms, and its marks are the means around their 10% and 90% points. Its count includes its share of the bonds, so a formally empty shell has one too.", "Energies are from the Fermi level, and states are counted down to −12 eV, or −17 for Th 6d, B 2p and C 2p. A shell may have gaps between its marks, so its centre is a mean and needn't be a level. Weight in a distant band can pull a mark far out, and the centre too.", "Densities of states are of both spins, and are converged to about 5%, except beside narrow peaks and in dips. Those at the Fermi level are averaged over about 0.1 eV, so beside a steep edge they take in its tail.", "The rest of the states lies in shells that aren't named, such as most elements' outer s, or in no orbital, as between the atoms. Most metals' empty p shells aren't projected on, so their neighbours' counts and shares take in part of that weight.", "The d shell of Th is wide enough to take in part of the neighbours' states, so its weight in the filled states and at the Fermi level can be too high.", "The f shell of Th is empty in the free atom, so its count is mixed in from other states, and its weight in the filled states and at the Fermi level depends much on the projection.", "These states are calculated without spin–orbit coupling, which would split Th 5f and Th 6d."], "values": {"filled_shells": {"Th 6d": {"electrons_per_atom": 2.3, "centre_eV": null, "lower_mark_eV": null, "upper_mark_eV": -0.6}, "Th 5f": {"electrons_per_atom": 0.5, "centre_eV": -1.89, "lower_mark_eV": -6.2, "upper_mark_eV": -0.3}, "B 2p": {"electrons_per_atom": 2.3, "centre_eV": null, "lower_mark_eV": null, "upper_mark_eV": -0.9}, "C 2p": {"electrons_per_atom": 3.2, "centre_eV": -2.47, "lower_mark_eV": -5.3, "upper_mark_eV": -0.8}}, "states_at_the_fermi_level_per_eV_per_atom": 0.3, "mean_states_per_eV_per_atom_in_ranges_from_the_fermi_level": {"−1.5 to 0 eV": 0.5, "−0.3 to 0 eV": 0.34, "0 to 0.3 eV": 0.32, "0 to 1.5 eV": 0.33}, "shares_at_the_fermi_level_percent": {"Th 6d": 32, "C 2p": 27, "Th 5f": 19, "B 2p": 15, "the rest": 6}, "states_at_the_fermi_level_per_eV_per_atom_of_its_element": {"Th 6d": 0.26, "Th 5f": 0.15, "B 2p": 0.18, "C 2p": 0.22}}, "structure": {"cell": {"a": 3.745, "b": 3.795, "c": 9.248, "beta": 99.74}, "sites": [["Th", "1a", 0, 0, 0], ["Th", "2n", 0.3804, 0.5, 0.6983], ["B", "2m", 0.1375, 0, 0.4396], ["C", "1e", 0.5, 0.5, 0], ["C", "2m", 0.1146, 0, 0.2757]], "relaxed_in": "r²SCAN", "starting_structure": "a calculated one from the Materials Project"}, "ground_state": {"method": "r²SCAN", "program": "our DFT code", "energy_above_hull_meV_per_atom": 4, "magnetic_order": "none"}, "notes_on_the_results": {"notes": ["Part of Th 6d lies far down, among the s bands, which pull its lower mark down to −9.2 eV, and can pull its centre too, which comes out at −2.91 eV, so neither is given as a value.", "Part of B 2p lies far down, among the s bands, which pull its lower mark down to −9.4 eV, and can pull its centre too, which comes out at −4.09 eV, so neither is given as a value.", "Within 1.5 eV of the Fermi level the density of states, per eV and atom and averaged over about 0.1 eV, is highest (0.75) at −0.95 eV. Within 1.5 eV of the Fermi level it is lowest (0.24) at +0.55 eV."]}, "run_times": {"this_property": ["Our DFT code, r²SCAN single point with density of states (8 atoms, 360 k-points, 2,448-point k-mesh for the density of states): 21 s on 16 vCPUs (AMD EPYC)."]}}